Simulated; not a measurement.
{"material": "monolayer ZrSe₂ on Ag(100)", "family": "contacts to monolayer semiconductors", "design": {"channel": "ZrSe2", "contact": "Ag", "face": "(100)"}, "system": "monolayer ZrSe₂ on Ag(100)", "channel": "ZrSe₂", "contact": "Ag", "contact_structure": "fcc", "contact_face": "(100)", "method": "One unstrained sheet on a slab of the contact, relaxed in r²SCAN+rVV10 by our DFT code, with 0.1 eV of Gaussian smearing, from a structure that the learned potential PET-MAD had chosen and relaxed. The Fermi level and the electrostatic potential are from r²SCAN+rVV10 single points in our DFT code. The work of separation is from r²SCAN+rVV10 single points on the whole and its two parts, in our DFT code. The free sheet's HSE06 band edges, from our DFT code, with corrections for spin–orbit coupling and the k-mesh from r²SCAN+rVV10 in VASP 6.6.1 (our patched build), are placed by the electrostatic potential at the sheet's innermost atoms. The values are the cells' weighted mean. The sheet can shift the work function even of this contact's underside, so that is taken from a single point on each bare slab, with the contact's atoms left in place, in r²SCAN+rVV10 in our DFT code. The change in the vacuum level is counted from that bare underside too, so it includes any change that the sheet makes by moving the contact's top atoms.", "check_against_measurements": {"summary": "Against published spectra of 18 monolayers on clean conductors (such as those of Bruix et al.), hole barriers were 0.20 eV off (root mean square, and 0.64 at worst), and the change from one channel to another 0.13 eV off, while three monolayer transistors' electron barriers (Xing et al. and Liu et al.) were 0.16 to 0.63 eV under the calculated ones. The change from one contact to another is much less sure: in those spectra it was 0.23 eV off, no better than predicting no change (0.20), and in devices, mostly of thicker flakes that were calculated as one sheet, it was 0.34 eV off against 0.42, a gain that rests on one laboratory's series, with only 5 of 14 large calculated changes measured at half their size or more. One more measured contact gave no result, as its relaxation didn't settle. A later comparison, with one spectrum each of MoSSe, WSSe, PtTe₂, phosphorene, arsenene and PbI₂ (such as that of Sakano et al.), was worse: their hole barriers were 0.38 eV off (0.73 for phosphorene), and a change of channel 0.41 eV, against 0.73 for predicting none. Beyond those, only the dichalcogenides of Mo and W, PtSe₂, InSe and GaSe were compared. The other properties, the metallic compounds and most of the other contacts weren't.", "properties": {"electron barrier": {"bar": "missed, with an error of 0.23 eV in a change of contact in spectra, against 0.20 for predicting no change, though it met the bar in devices and, over all the spectra, for a change of channel", "least_change_taken_as_resolved": "0.45 eV"}, "hole barrier": {"bar": "missed, with an error of 0.23 eV in a change of contact in spectra, against 0.20 for predicting no change, though it met the bar in devices and, over all the spectra, for a change of channel", "least_change_taken_as_resolved": "0.45 eV"}}, "failed": {"a barrier's change between two contacts, against spectra": "an error in a change of 0.23 eV, against a bar of 0.40 and 0.20 for predicting no change, though it beat that against devices"}}, "limits": "This is an ideal, clean and static contact to an undoped sheet, unlike a metal that is evaporated straight onto one. The free sheet's edges are moved rigidly, which leaves out the contact's screening of the gap and the mixing of their states. Barriers read from transistors can be far lower. Only pure Fe, Co and Ni have spin, and no charge density wave is looked for, though a contact's free top layer can relax into one. A thin slab's work function and the change in its vacuum level swing with its thickness, and the sheet can settle differently on each slab. Here the two slabs' changes are 0.11 eV apart (2.5% of the work function).", "caution": "Some of these results are doubtful; see the notes after them.", "definitions": "The electron barrier is the sheet's conduction edge less the Fermi level, and the hole barrier the Fermi level less its valence edge. The spacing is between the two facing planes of atoms. The work of separation parts the two without letting either relax.", "free_sheet": {"structure": "1T", "lattice_A": [3.792, 3.792], "ionisation_energy_eV": 6.015, "electron_affinity_eV": 4.972}, "values": {"electron_barrier_eV": null, "hole_barrier_eV": null, "work_function_of_slab_underside_eV": 4.256, "vacuum_level_change_on_adding_sheet_eV": 0.792, "rigid_work_of_separation_J_per_m2": 0.853, "spacing_between_outer_planes_A": 2.535}, "cells": [{"contact_thickness": "5 planes", "contact_strains": [0.0191, -0.0194], "area_A2": 124.55, "weight": 0.5, "values": {"electron_barrier_eV": null, "hole_barrier_eV": null, "work_function_of_slab_underside_eV": 4.222, "vacuum_level_change_on_adding_sheet_eV": 0.845, "rigid_work_of_separation_J_per_m2": 0.852, "spacing_between_outer_planes_A": 2.539}, "largest_force_eV_per_A": 0.019, "structure_from_learned_potential": {"cell_A": [[0.0, 6.568, 0.0], [-18.962, 0.0, 0.0], [0.0, 0.0, 28.033]], "symbols": ["Zr", "Se", "Se", "Zr", "Se", "Se", "Zr", "Se", "Se", "Zr", "Se", "Se", "Zr", "Se", "Se", "Zr", "Se", "Se", "Zr", "Se", "Se", "Zr", "Se", "Se", "Zr", "Se", "Se", "Zr", "Se", "Se", "Ag", "Ag", "Ag", "Ag", "Ag", "Ag", "Ag", "Ag", "Ag", "Ag", "Ag", "Ag", "Ag", "Ag", "Ag", "Ag", "Ag", "Ag", "Ag", "Ag", "Ag", "Ag", "Ag", "Ag", "Ag", "Ag", "Ag", "Ag", "Ag", "Ag", "Ag", "Ag", "Ag", "Ag", "Ag", "Ag", "Ag", "Ag", "Ag", "Ag", "Ag", "Ag", "Ag", "Ag", "Ag", "Ag", "Ag", "Ag", "Ag", "Ag", "Ag", "Ag", "Ag", "Ag", "Ag", "Ag", "Ag", "Ag", "Ag", "Ag", "Ag", "Ag", "Ag", "Ag", "Ag", "Ag", "Ag", "Ag", "Ag", "Ag", "Ag", "Ag", "Ag", "Ag", "Ag"], "positions_A": [[-32.901, 3.582, 19.427], [-32.934, 5.773, 20.979], [-30.992, 4.68, 17.827], [-34.795, 6.876, 19.391], [-34.832, 9.064, 20.939], [-32.875, 7.964, 17.785], [-29.124, 3.59, 19.49], [-29.123, 5.784, 21.033], [-27.246, 4.684, 17.844], [-31.015, 6.869, 19.46], [-31.033, 9.057, 21.016], [-29.106, 7.972, 17.878], [-25.328, 3.575, 19.416], [-25.282, 5.764, 20.976], [-23.442, 4.674, 17.77], [-27.222, 6.863, 19.485], [-27.194, 9.067, 21.014], [-25.37, 7.95, 17.786], [-21.524, 3.585, 19.366], [-21.512, 5.779, 20.903], [-19.632, 4.67, 17.684], [-23.435, 6.873, 19.379], [-23.4, 9.056, 20.936], [-21.544, 7.974, 17.732], [-17.738, 3.583, 19.348], [-17.753, 5.767, 20.905], [-15.813, 4.679, 17.773], [-19.628, 6.855, 19.335], [-19.626, 9.044, 20.893], [-17.712, 7.95, 17.723], [-2.533, 5.255, 15.244], [-1.264, 2.628, 15.243], [-0.001, -0.0, 15.254], [-5.065, 3.947, 15.221], [-3.796, 1.32, 15.233], [-8.845, 5.26, 15.24], [-7.582, 2.636, 15.259], [-6.319, 0.016, 15.249], [-11.372, 3.937, 15.246], [-10.11, 1.315, 15.226], [-15.157, 5.249, 15.216], [-13.902, 2.617, 15.249], [-12.638, -0.006, 15.267], [-17.695, 3.944, 15.259], [-16.428, 1.31, 15.238], [-1.896, 0.657, 13.211], [-0.632, 4.598, 13.211], [-18.33, 1.97, 13.211], [-4.424, 5.912, 13.211], [-3.16, 3.284, 13.211], [-8.217, 0.657, 13.211], [-6.953, 4.598, 13.211], [-5.688, 1.97, 13.211], [-10.745, 5.912, 13.211], [-9.481, 3.284, 13.211], [-14.537, 0.657, 13.211], [-13.273, 4.598, 13.211], [-12.009, 1.97, 13.211], [-17.065, 5.912, 13.211], [-15.801, 3.284, 13.211], [-1.264, 2.627, 11.121], [0.0, 0.0, 11.121], [-17.697, 3.941, 11.121], [-3.792, 1.314, 11.121], [-2.528, 5.255, 11.121], [-7.585, 2.627, 11.121], [-6.32, 0.0, 11.121], [-5.056, 3.941, 11.121], [-10.113, 1.314, 11.121], [-8.849, 5.255, 11.121], [-13.905, 2.627, 11.121], [-12.641, 0.0, 11.121], [-11.377, 3.941, 11.121], [-16.433, 1.314, 11.121], [-15.169, 5.255, 11.121], [-0.632, 4.598, 9.032], [-18.33, 1.97, 9.032], [-17.065, 5.912, 9.032], [-3.16, 3.284, 9.032], [-1.896, 0.657, 9.032], [-6.953, 4.598, 9.032], [-5.688, 1.97, 9.032], [-4.424, 5.912, 9.032], [-9.481, 3.284, 9.032], [-8.217, 0.657, 9.032], [-13.273, 4.598, 9.032], [-12.009, 1.97, 9.032], [-10.745, 5.912, 9.032], [-15.801, 3.284, 9.032], [-14.537, 0.657, 9.032], [0.0, 0.0, 7.0], [-17.697, 3.941, 7.0], [-16.433, 1.314, 7.0], [-2.528, 5.255, 7.0], [-1.264, 2.627, 7.0], [-6.32, 0.0, 7.0], [-5.056, 3.941, 7.0], [-3.792, 1.314, 7.0], [-8.849, 5.255, 7.0], [-7.585, 2.627, 7.0], [-12.641, 0.0, 7.0], [-11.377, 3.941, 7.0], [-10.113, 1.314, 7.0], [-15.169, 5.255, 7.0], [-13.905, 2.627, 7.0]]}, "structure_after_dft": {"cell_A": [[0.0, 6.568, 0.0], [-18.962, 0.0, 0.0], [0.0, 0.0, 28.033]], "symbols": ["Zr", "Se", "Se", "Zr", "Se", "Se", "Zr", "Se", "Se", "Zr", "Se", "Se", "Zr", "Se", "Se", "Zr", "Se", "Se", "Zr", "Se", "Se", "Zr", "Se", "Se", "Zr", "Se", "Se", "Zr", "Se", "Se", "Ag", "Ag", "Ag", "Ag", "Ag", "Ag", "Ag", "Ag", "Ag", "Ag", "Ag", "Ag", "Ag", "Ag", "Ag", "Ag", "Ag", "Ag", "Ag", "Ag", "Ag", "Ag", "Ag", "Ag", "Ag", "Ag", "Ag", "Ag", "Ag", "Ag", "Ag", "Ag", "Ag", "Ag", "Ag", "Ag", "Ag", "Ag", "Ag", "Ag", "Ag", "Ag", "Ag", "Ag", "Ag", "Ag", "Ag", "Ag", "Ag", "Ag", "Ag", "Ag", "Ag", "Ag", "Ag", "Ag", "Ag", "Ag", "Ag", "Ag", "Ag", "Ag", "Ag", "Ag", "Ag", "Ag", "Ag", "Ag", "Ag", "Ag", "Ag", "Ag", "Ag", "Ag", "Ag"], "positions_A": [[-32.904, 3.585, 19.399], [-32.928, 5.774, 20.944], [-30.991, 4.677, 17.801], [-34.797, 6.871, 19.364], [-34.834, 9.062, 20.904], [-32.875, 7.97, 17.76], [-29.124, 3.587, 19.46], [-29.128, 5.777, 21.0], [-27.256, 4.681, 17.815], [-31.012, 6.874, 19.421], [-31.033, 9.052, 20.981], [-29.109, 7.97, 17.843], [-25.33, 3.575, 19.379], [-25.286, 5.758, 20.933], [-23.448, 4.671, 17.738], [-27.23, 6.861, 19.454], [-27.196, 9.061, 20.977], [-25.379, 7.943, 17.756], [-21.524, 3.579, 19.331], [-21.509, 5.776, 20.857], [-19.631, 4.674, 17.65], [-23.431, 6.866, 19.344], [-23.403, 9.049, 20.893], [-21.544, 7.974, 17.694], [-17.726, 3.586, 19.306], [-17.757, 5.764, 20.865], [-15.799, 4.691, 17.743], [-19.621, 6.862, 19.29], [-19.622, 9.044, 20.846], [-17.698, 7.96, 17.687], [-2.526, 5.246, 15.201], [-1.268, 2.624, 15.199], [-0.005, -0.0, 15.228], [-5.063, 3.953, 15.191], [-3.793, 1.309, 15.2], [-8.84, 5.249, 15.209], [-7.578, 2.631, 15.222], [-6.324, 0.021, 15.214], [-11.383, 3.949, 15.218], [-10.113, 1.318, 15.191], [-15.168, 5.245, 15.182], [-13.904, 2.611, 15.224], [-12.639, -0.004, 15.238], [-17.702, 3.94, 15.233], [-16.438, 1.308, 15.202], [-1.896, 0.657, 13.189], [-0.632, 4.598, 13.189], [-18.33, 1.97, 13.189], [-4.424, 5.912, 13.189], [-3.16, 3.284, 13.189], [-8.217, 0.657, 13.189], [-6.953, 4.598, 13.189], [-5.688, 1.97, 13.189], [-10.745, 5.912, 13.189], [-9.481, 3.284, 13.189], [-14.537, 0.657, 13.189], [-13.273, 4.598, 13.189], [-12.009, 1.97, 13.189], [-17.065, 5.912, 13.189], [-15.801, 3.284, 13.189], [-1.264, 2.627, 11.13], [0.0, 0.0, 11.13], [-17.697, 3.941, 11.13], [-3.792, 1.314, 11.13], [-2.528, 5.255, 11.13], [-7.585, 2.627, 11.13], [-6.32, 0.0, 11.13], [-5.056, 3.941, 11.13], [-10.113, 1.314, 11.13], [-8.849, 5.255, 11.13], [-13.905, 2.627, 11.13], [-12.641, 0.0, 11.13], [-11.377, 3.941, 11.13], [-16.433, 1.314, 11.13], [-15.169, 5.255, 11.13], [-0.632, 4.598, 9.079], [-18.33, 1.97, 9.079], [-17.065, 5.912, 9.079], [-3.16, 3.284, 9.079], [-1.896, 0.657, 9.079], [-6.953, 4.598, 9.079], [-5.688, 1.97, 9.079], [-4.424, 5.912, 9.079], [-9.481, 3.284, 9.079], [-8.217, 0.657, 9.079], [-13.273, 4.598, 9.079], [-12.009, 1.97, 9.079], [-10.745, 5.912, 9.079], [-15.801, 3.284, 9.079], [-14.537, 0.657, 9.079], [0.0, 0.0, 7.065], [-17.697, 3.941, 7.065], [-16.433, 1.314, 7.065], [-2.528, 5.255, 7.065], [-1.264, 2.627, 7.065], [-6.32, 0.0, 7.065], [-5.056, 3.941, 7.065], [-3.792, 1.314, 7.065], [-8.849, 5.255, 7.065], [-7.585, 2.627, 7.065], [-12.641, 0.0, 7.065], [-11.377, 3.941, 7.065], [-10.113, 1.314, 7.065], [-15.169, 5.255, 7.065], [-13.905, 2.627, 7.065]]}}, {"contact_thickness": "6 planes", "contact_strains": [0.0191, -0.0194], "area_A2": 124.55, "weight": 0.5, "values": {"electron_barrier_eV": null, "hole_barrier_eV": null, "work_function_of_slab_underside_eV": 4.291, "vacuum_level_change_on_adding_sheet_eV": 0.738, "rigid_work_of_separation_J_per_m2": 0.854, "spacing_between_outer_planes_A": 2.531}, "largest_force_eV_per_A": 0.022, "structure_from_learned_potential": {"cell_A": [[0.0, 6.568, 0.0], [-18.962, 0.0, 0.0], [0.0, 0.0, 30.109]], "symbols": ["Zr", "Se", "Se", "Zr", "Se", "Se", "Zr", "Se", "Se", "Zr", "Se", "Se", "Zr", "Se", "Se", "Zr", "Se", "Se", "Zr", "Se", "Se", "Zr", "Se", "Se", "Zr", "Se", "Se", "Zr", "Se", "Se", "Ag", "Ag", "Ag", "Ag", "Ag", "Ag", "Ag", "Ag", "Ag", "Ag", "Ag", "Ag", "Ag", "Ag", "Ag", "Ag", "Ag", "Ag", "Ag", "Ag", "Ag", "Ag", "Ag", "Ag", "Ag", "Ag", "Ag", "Ag", "Ag", "Ag", "Ag", "Ag", "Ag", "Ag", "Ag", "Ag", "Ag", "Ag", "Ag", "Ag", "Ag", "Ag", "Ag", "Ag", "Ag", "Ag", "Ag", "Ag", "Ag", "Ag", "Ag", "Ag", "Ag", "Ag", "Ag", "Ag", "Ag", "Ag", "Ag", "Ag", "Ag", "Ag", "Ag", "Ag", "Ag", "Ag", "Ag", "Ag", "Ag", "Ag", "Ag", "Ag", "Ag", "Ag", "Ag", "Ag", "Ag", "Ag", "Ag", "Ag", "Ag", "Ag", "Ag", "Ag", "Ag", "Ag", "Ag", "Ag", "Ag", "Ag"], "positions_A": [[-15.812, 5.601, 21.437], [-15.813, 7.79, 22.997], [-13.899, 6.694, 19.824], [-17.707, 8.899, 21.464], [-17.704, 11.094, 23.0], [-15.816, 9.986, 19.788], [-12.023, 5.619, 21.492], [-12.052, 7.809, 23.037], [-10.11, 6.708, 19.876], [-13.924, 8.895, 21.45], [-13.939, 11.08, 23.01], [-12.006, 9.994, 19.871], [-8.242, 5.612, 21.536], [-8.254, 7.799, 23.093], [-6.331, 6.712, 19.956], [-10.129, 8.895, 21.514], [-10.15, 11.085, 23.067], [-8.223, 9.99, 19.903], [-4.446, 5.604, 21.564], [-4.419, 7.811, 23.086], [-2.59, 6.688, 19.864], [-6.351, 8.901, 21.564], [-6.349, 11.093, 23.108], [-4.469, 9.996, 19.921], [-0.654, 5.615, 21.46], [-0.631, 7.797, 23.02], [1.24, 6.721, 19.824], [-2.548, 8.884, 21.489], [-2.507, 11.072, 23.051], [-0.655, 9.983, 19.852], [-2.527, 5.272, 17.331], [-1.271, 2.635, 17.31], [-0.001, 0.006, 17.321], [-5.055, 3.947, 17.322], [-3.79, 1.324, 17.343], [-8.847, 5.248, 17.355], [-7.581, 2.623, 17.331], [-6.318, 0.0, 17.31], [-11.369, 3.937, 17.302], [-10.112, 1.304, 17.331], [-15.171, 5.252, 17.341], [-13.905, 2.628, 17.348], [-12.641, -0.004, 17.324], [-17.7, 3.94, 17.331], [-16.433, 1.312, 17.327], [-1.896, 0.657, 15.295], [-0.632, 4.598, 15.295], [-18.33, 1.97, 15.295], [-4.424, 5.912, 15.295], [-3.16, 3.284, 15.295], [-8.217, 0.657, 15.295], [-6.953, 4.598, 15.295], [-5.688, 1.97, 15.295], [-10.745, 5.912, 15.295], [-9.481, 3.284, 15.295], [-14.537, 0.657, 15.295], [-13.273, 4.598, 15.295], [-12.009, 1.97, 15.295], [-17.065, 5.912, 15.295], [-15.801, 3.284, 15.295], [-1.264, 2.627, 13.205], [0.0, 0.0, 13.205], [-17.697, 3.941, 13.205], [-3.792, 1.314, 13.205], [-2.528, 5.255, 13.205], [-7.585, 2.627, 13.205], [-6.32, 0.0, 13.205], [-5.056, 3.941, 13.205], [-10.113, 1.314, 13.205], [-8.849, 5.255, 13.205], [-13.905, 2.627, 13.205], [-12.641, 0.0, 13.205], [-11.377, 3.941, 13.205], [-16.433, 1.314, 13.205], [-15.169, 5.255, 13.205], [-0.632, 4.598, 11.121], [-18.33, 1.97, 11.121], [-17.065, 5.912, 11.121], [-3.16, 3.284, 11.121], [-1.896, 0.657, 11.121], [-6.953, 4.598, 11.121], [-5.688, 1.97, 11.121], [-4.424, 5.912, 11.121], [-9.481, 3.284, 11.121], [-8.217, 0.657, 11.121], [-13.273, 4.598, 11.121], [-12.009, 1.97, 11.121], [-10.745, 5.912, 11.121], [-15.801, 3.284, 11.121], [-14.537, 0.657, 11.121], [0.0, 0.0, 9.032], [-17.697, 3.941, 9.032], [-16.433, 1.314, 9.032], [-2.528, 5.255, 9.032], [-1.264, 2.627, 9.032], [-6.32, 0.0, 9.032], [-5.056, 3.941, 9.032], [-3.792, 1.314, 9.032], [-8.849, 5.255, 9.032], [-7.585, 2.627, 9.032], [-12.641, 0.0, 9.032], [-11.377, 3.941, 9.032], [-10.113, 1.314, 9.032], [-15.169, 5.255, 9.032], [-13.905, 2.627, 9.032], [-18.33, 1.97, 7.0], [-17.065, 5.912, 7.0], [-15.801, 3.284, 7.0], [-1.896, 0.657, 7.0], [-0.632, 4.598, 7.0], [-5.688, 1.97, 7.0], [-4.424, 5.912, 7.0], [-3.16, 3.284, 7.0], [-8.217, 0.657, 7.0], [-6.953, 4.598, 7.0], [-12.009, 1.97, 7.0], [-10.745, 5.912, 7.0], [-9.481, 3.284, 7.0], [-14.537, 0.657, 7.0], [-13.273, 4.598, 7.0]]}, "structure_after_dft": {"cell_A": [[0.0, 6.568, 0.0], [-18.962, 0.0, 0.0], [0.0, 0.0, 30.109]], "symbols": ["Zr", "Se", "Se", "Zr", "Se", "Se", "Zr", "Se", "Se", "Zr", "Se", "Se", "Zr", "Se", "Se", "Zr", "Se", "Se", "Zr", "Se", "Se", "Zr", "Se", "Se", "Zr", "Se", "Se", "Zr", "Se", "Se", "Ag", "Ag", "Ag", "Ag", "Ag", "Ag", "Ag", "Ag", "Ag", "Ag", "Ag", "Ag", "Ag", "Ag", "Ag", "Ag", "Ag", "Ag", "Ag", "Ag", "Ag", "Ag", "Ag", "Ag", "Ag", "Ag", "Ag", "Ag", "Ag", "Ag", "Ag", "Ag", "Ag", "Ag", "Ag", "Ag", "Ag", "Ag", "Ag", "Ag", "Ag", "Ag", "Ag", "Ag", "Ag", "Ag", "Ag", "Ag", "Ag", "Ag", "Ag", "Ag", "Ag", "Ag", "Ag", "Ag", "Ag", "Ag", "Ag", "Ag", "Ag", "Ag", "Ag", "Ag", "Ag", "Ag", "Ag", "Ag", "Ag", "Ag", "Ag", "Ag", "Ag", "Ag", "Ag", "Ag", "Ag", "Ag", "Ag", "Ag", "Ag", "Ag", "Ag", "Ag", "Ag", "Ag", "Ag", "Ag", "Ag", "Ag"], "positions_A": [[-15.805, 5.608, 21.346], [-15.812, 7.794, 22.901], [-13.878, 6.705, 19.75], [-17.711, 8.892, 21.38], [-17.698, 11.092, 22.906], [-15.81, 9.99, 19.707], [-12.019, 5.617, 21.431], [-12.061, 7.81, 22.971], [-10.101, 6.713, 19.828], [-13.91, 8.901, 21.367], [-13.947, 11.082, 22.927], [-11.981, 10.004, 19.811], [-8.237, 5.617, 21.484], [-8.255, 7.797, 23.046], [-6.336, 6.71, 19.903], [-10.127, 8.898, 21.467], [-10.152, 11.089, 23.011], [-8.219, 9.987, 19.862], [-4.457, 5.603, 21.511], [-4.418, 7.806, 23.032], [-2.608, 6.683, 19.806], [-6.351, 8.897, 21.518], [-6.35, 11.089, 23.059], [-4.483, 9.991, 19.872], [-0.658, 5.608, 21.388], [-0.626, 7.794, 22.939], [1.237, 6.719, 19.745], [-2.557, 8.885, 21.429], [-2.506, 11.072, 22.984], [-0.672, 9.979, 19.786], [-2.531, 5.275, 17.278], [-1.27, 2.638, 17.258], [-0.001, -0.004, 17.268], [-5.049, 3.937, 17.273], [-3.787, 1.318, 17.285], [-8.847, 5.252, 17.304], [-7.591, 2.635, 17.286], [-6.322, 0.004, 17.258], [-11.377, 3.932, 17.247], [-10.113, 1.298, 17.288], [-15.172, 5.252, 17.294], [-13.908, 2.626, 17.3], [-12.645, -0.005, 17.269], [-17.696, 3.933, 17.267], [-16.436, 1.308, 17.264], [-1.896, 0.657, 15.258], [-0.632, 4.598, 15.258], [-18.33, 1.97, 15.258], [-4.424, 5.912, 15.258], [-3.16, 3.284, 15.258], [-8.217, 0.657, 15.258], [-6.953, 4.598, 15.258], [-5.688, 1.97, 15.258], [-10.745, 5.912, 15.258], [-9.481, 3.284, 15.258], [-14.537, 0.657, 15.258], [-13.273, 4.598, 15.258], [-12.009, 1.97, 15.258], [-17.065, 5.912, 15.258], [-15.801, 3.284, 15.258], [-1.264, 2.627, 13.205], [0.0, 0.0, 13.205], [-17.697, 3.941, 13.205], [-3.792, 1.314, 13.205], [-2.528, 5.255, 13.205], [-7.585, 2.627, 13.205], [-6.32, 0.0, 13.205], [-5.056, 3.941, 13.205], [-10.113, 1.314, 13.205], [-8.849, 5.255, 13.205], [-13.905, 2.627, 13.205], [-12.641, 0.0, 13.205], [-11.377, 3.941, 13.205], [-16.433, 1.314, 13.205], [-15.169, 5.255, 13.205], [-0.632, 4.598, 11.157], [-18.33, 1.97, 11.157], [-17.065, 5.912, 11.157], [-3.16, 3.284, 11.157], [-1.896, 0.657, 11.157], [-6.953, 4.598, 11.157], [-5.688, 1.97, 11.157], [-4.424, 5.912, 11.157], [-9.481, 3.284, 11.157], [-8.217, 0.657, 11.157], [-13.273, 4.598, 11.157], [-12.009, 1.97, 11.157], [-10.745, 5.912, 11.157], [-15.801, 3.284, 11.157], [-14.537, 0.657, 11.157], [0.0, 0.0, 9.112], [-17.697, 3.941, 9.112], [-16.433, 1.314, 9.112], [-2.528, 5.255, 9.112], [-1.264, 2.627, 9.112], [-6.32, 0.0, 9.112], [-5.056, 3.941, 9.112], [-3.792, 1.314, 9.112], [-8.849, 5.255, 9.112], [-7.585, 2.627, 9.112], [-12.641, 0.0, 9.112], [-11.377, 3.941, 9.112], [-10.113, 1.314, 9.112], [-15.169, 5.255, 9.112], [-13.905, 2.627, 9.112], [-18.33, 1.97, 7.1], [-17.065, 5.912, 7.1], [-15.801, 3.284, 7.1], [-1.896, 0.657, 7.1], [-0.632, 4.598, 7.1], [-5.688, 1.97, 7.1], [-4.424, 5.912, 7.1], [-3.16, 3.284, 7.1], [-8.217, 0.657, 7.1], [-6.953, 4.598, 7.1], [-12.009, 1.97, 7.1], [-10.745, 5.912, 7.1], [-9.481, 3.284, 7.1], [-14.537, 0.657, 7.1], [-13.273, 4.598, 7.1]]}}], "notes_on_the_results": {"why_null": "Values of electron_barrier_eV and hole_barrier_eV that aren't known to be sound are left out.", "notes": ["some of the sheet's atoms lie about a bond's length from the contact's, so mixed states may lie in its gap"]}, "run_times": ["starting structure from the learned potential PET-MAD, 2 runs (105 to 120 atoms): 48 to 56 s each on 16 vCPUs (AMD EPYC).", "r²SCAN+rVV10 relaxation in our DFT code, 2 runs (105 to 120 atoms): 662 to 790 s each on 60 vCPUs (AMD EPYC, Intel Xeon).", "r²SCAN+rVV10 single point in our DFT code, 2 runs (105 to 120 atoms): 183 to 203 s each on 60 vCPUs (Intel Xeon).", "r²SCAN+rVV10 single points on the whole and its two parts in our DFT code, 2 runs (105 to 120 atoms): 226 to 425 s each on 60 vCPUs (AMD EPYC, Intel Xeon).", "single point in r²SCAN+rVV10, in our DFT code, 2 runs (75 to 90 atoms): 97 to 115 s each on 16 vCPUs (AMD EPYC)."]}